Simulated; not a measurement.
{"formula": "Ba2Ag2Zn15", "space_group": "R-3m", "property": "relaxed structure and formation energy", "method": {"name": "r²SCAN", "program": "dft", "known_error": "On alloys and other crystals with few anions or none in our tests, it missed measured formation enthalpies by 0.05 eV per atom and volumes by 1.5% on average. Its competing phases and elements may have used any of our builds. Put on one zero, their energies agreed within 0.13 meV per atom in nine of ten, but about one magnetic run in fifty ended in another state."}, "notes": ["A learned potential took the relaxation's first steps, and DFT finished it. No distortion of lower symmetry was looked for, except any that an order of spins or orbitals brings, so the crystal may be unstable against one.", "The hull is built from a list of measured and predicted phases of these elements, in the same method. Most of those were relaxed by a learned potential and then loosely by DFT, which in a few left the potential's cell as it was.", "In our tests the cohesive energies of 22 transition metals missed by 0.4 eV per atom on average, and a compound carries its elements' errors in proportion.", "The states at the Fermi level are averaged over about 0.1 eV.", "A label such as Zn1 counts that element's sites, in the structure's order.", "The formation energy is relative to bcc Ba, fcc Ag and hcp Zn.", "Our list of phases has no other structure of this formula, so none was compared."], "values": {"formation_energy_eV_per_atom": -0.153, "energy_above_hull_meV_per_atom": 72, "cohesive_energy_eV_per_atom": 1.83, "band_gap_eV": 0.0, "states_at_fermi_level_per_eV_per_atom": 0.39, "unenhanced_sommerfeld_coefficient_mJ_per_K2_per_mol_of_atoms": 0.92, "density_g_per_cm3": 7.23, "volume_Å3_per_atom": 17.79, "magnetic_order": "none", "dimensions_of_bonding": 3, "is_polar": false, "nearest_neighbours_Å": {"Zn–Zn": 2.63, "Ag–Zn": 2.82, "Ba–Ag": 3.22}, "neighbours": {"Ba": "1 Ag at 3.22 Å and 18 Zn at 3.36 to 3.60 Å", "Ag": "12 Zn (3 at 2.82, 3 at 2.83 and 6 at 3.00 Å), 1 Ag at 2.83 Å and 1 Ba at 3.22 Å", "Zn1": "8 Zn (4 at 2.63 and 4 at 2.68 Å), 2 Ag at 2.82 Å and 2 Ba at 3.60 Å [icosahedron]", "Zn2": "8 Zn at 2.63 to 2.94 Å, 2 Ag at 3.00 Å and 2 Ba at 3.37 Å [distorted icosahedron]", "Zn3": "8 Zn at 2.68 to 2.94 Å, 1 Ag at 2.83 Å and 3 Ba (1 at 3.36, 1 at 3.50 and 1 at 3.51 Å) [distorted icosahedron]"}, "lowest_mixture_of_other_formulas": [{"formula": "BaZn13", "space_group": "Fm-3c", "share_of_atoms": 0.824, "formation_energy_eV_per_atom": -0.216, "structure_is_from": "the Materials Project"}, {"formula": "BaAg2", "space_group": "P6/mmm", "share_of_atoms": 0.102, "formation_energy_eV_per_atom": -0.291, "structure_is_from": "the Materials Project"}, {"formula": "BaAg3Zn2", "space_group": "Cmcm", "share_of_atoms": 0.074, "formation_energy_eV_per_atom": -0.225, "structure_is_from": "OQMD"}], "energy_above_that_mixture_meV_per_atom": 72}, "structure": {"cell": {"a": 9.333, "c": 13.443}, "sites": [["Ba", "6c", 0, 0, 0.3448], ["Ag", "6c", 0, 0, 0.1051], ["Zn", "9d", 0.5, 0, 0.5], ["Zn", "18f", 0.2837, 0, 0], ["Zn", "18h", 0.165, 0.835, 0.1747]], "relaxed_in": "r²SCAN", "before_relaxation": {"source": "a calculated one from the Alexandria database", "space_group": "R-3m", "cell": {"a": 9.406, "c": 13.834}, "sites": [["Ba", "6c", 0, 0, 0.3434], ["Ag", "6c", 0, 0, 0.1037], ["Zn", "9d", 0.5, 0, 0.5], ["Zn", "18f", 0.2823, 0, 0], ["Zn", "18h", 0.1657, 0.8343, 0.1762]]}}, "notes_on_the_results": {"notes": ["The BaAg₂ in the mixture lies 7 meV per atom below a measured form, which is in space group Imma (COD 2009180).", "No lower state came from starting with parallel spins."]}, "run_times": {"relaxation_and_ground_state": ["The learned potential PET-MAD, first guess at the structure, which DFT may not use (19 atoms): 13 s on 4 vCPUs (AMD EPYC).", "r²SCAN single point, 2 runs (19 atoms): 37 s (108 k-points, light settings) and 47 s (32 k-points, spin-polarised) on 4 vCPUs (Intel Xeon).", "r²SCAN single point, 3 runs (19 atoms): from 12 s (108 k-points, spin-polarised, light settings) to 28 s (7×7×7 k-mesh) on 16 vCPUs (Intel Xeon), summing to 55 s.", "r²SCAN relaxation (19 atoms, 112 k-points, 6 steps): 14 s on 16 vCPUs (Intel Xeon).", "r²SCAN single point with band energies (19 atoms, 175 k-points, bands at 92 k-points): 39 s on 16 vCPUs (Intel Xeon).", "Together these used 35 vCPU-minutes."]}}